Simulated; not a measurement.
{"formula": "Cs2RbAcCl6", "space_group": "C2/m", "property": "refractive index and optical absorption", "method": {"name": "r²SCAN+rVV10 by independent particles, moved to HSE06's gap, without excitons, local fields, phonons or spin–orbit coupling", "program": "dft", "known_error": "In our tests on 54 crystals with direct gaps over 1.2 eV, it missed the refractive index measured below the gap by 3% on average, while Abbe numbers were about a quarter too high, and absorption near the edge was often only half the measured."}, "notes": ["The onsets rest on HSE06's gap, which is too narrow in such halides, and leave out excitons, which lower a real edge and so take back part of that error. In our tests on five, that gap lay from 1.5 eV under the measured edge of absorption to 0.3 above it.", "The remaining notes are on the crystal's structure and ground state.", "The gap of a halide in r²SCAN+rVV10 is typically 25 to 35% too narrow, by our tests."], "caution": "Some of these results are doubtful; see the notes after them.", "values": {"refractive_index_at_long_wavelengths": 1.6, "electronic_permittivity": 2.55, "refractive_index_at_589_nm": 1.62, "refractive_index_at_589_nm_by_polarisation": {"along b": 1.61, "nearly perpendicular to the bc plane": 1.61, "at 7° from c": 1.62}, "birefringence_at_long_wavelengths": 0.011, "birefringence_at_589_nm": 0.011, "abbe_number": 46, "onset_of_direct_absorption_at_1_per_μm_eV": 6.59, "onset_above_band_gap_eV": 0.17, "onset_of_direct_absorption_at_10_per_μm_eV": 7.37, "direct_absorption_at_589_nm_per_μm": 0, "efficiency_of_an_ideal_solar_cell_0.5_μm_thick_by_direct_absorption_percent": 0.0}, "structure": {"cell": {"a": 13.814, "b": 7.978, "c": 8.462, "beta": 123.4}, "sites": [["Cs", "4i", 0.2437, 0, 0.7328], ["Rb", "2a", 0, 0, 0], ["Ac", "2d", 0, 0.5, 0.5], ["Cl", "4i", 0.2702, 0, 0.1621], ["Cl", "8j", 0.0685, 0.2509, 0.3363]], "relaxed_in": "r²SCAN+rVV10", "starting_structure": "a calculated one from the Alexandria database"}, "ground_state": {"method": "r²SCAN+rVV10", "program": "dft", "energy_above_hull_meV_per_atom": 64, "magnetic_order": "none"}, "notes_on_the_results": {"notes": ["Every transition is moved up by 0.76 eV, which makes the least direct gap 6.52 eV, as in HSE06. The band gap in HSE06 is 6.42 eV, and without phonons nothing is absorbed between the two.", "The transition across r²SCAN+rVV10's least direct gap, at Γ, is allowed: its Kane energy 2|p|²/m is 1.21 eV, as a mean over polarisations. That is summed over the 2 transitions within about 0.03 eV of the lowest. Another strong transition lies only 0.07 eV higher, and isn't counted.", "Some polarisation reaches 1 per μm at 6.55 eV, and at 6.64 eV all of them do, a spread of 0.09 eV. The first polarisation lies along b and the last nearly perpendicular to the ab plane, 90° apart.", "Up to 14 eV, the mean ε₂, smoothed by 0.1 eV, has 5 peaks, of which the lowest in energy and the most prominent are 4.0 at 7.8 eV, 3.1 at 8.8 eV, 3.4 at 9.7 eV and 3.1 at 10.8 eV.", "Spin–orbit coupling, which is left out, narrows the least direct gap by 0.08 eV, and may move the onsets by as much."]}, "run_times": {"this_property": ["HSE06 single point with band energies (10 atoms, 16 k-points, bands at 3 k-points): 12 s on 16 vCPUs (AMD EPYC).", "r²SCAN+rVV10 single point with independent-particle optics, 2 runs (10 atoms, 48 k-points): 1.9 min (1 k-point for the optics, 52 empty bands) and 16 min (84 empty bands, k·p interpolation between the k-points) on 4 vCPUs (Intel Xeon).", "Together these used 73 vCPU-minutes."]}}